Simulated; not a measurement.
{"property": "adsorption energy", "adsorbate": "SiH3(NMe2)", "adsorbate_name": "(dimethylamino)silane", "adsorbate_formula": "C2H9NSi", "surface": "bare TaC(100)", "series": ["Adsorption of SiH3(NMe2) on the bare (100) faces of cubic nitrides and carbides, changing the compound"], "definition": "The energy of the slab with one adsorbate, less those of the relaxed clean slab and the free adsorbate, so that a negative one means binding. It has no zero-point, thermal or spin–orbit term.", "method": "Plane-wave PAW DFT, with a dipole correction and Gaussian smearing of 0.2 eV, extrapolated to none. r²SCAN+rVV10 relaxed the slabs at a cutoff of 570 eV with a shifted 3×3 mesh, and their energies are single points with a shifted 4×4 mesh. rev-vdW-DF2 and vdW-DF2 each relaxed the lowest structure and its references again, with no search of its own (so a looser form may be lower in it) and with the slab scaled to its own lattice, at 510 eV (570 for vdW-DF2). The free adsorbate is in a box, at Γ with 0.01 eV of smearing, relaxed from a conformer that the learned potential OrbMol chose. The DFT code's cutoffs are the middle of a smooth edge, and its single points have its search for lower electronic states. The slab's runs have no spin.", "slab": "The slab was cut from the bulk crystal, with 4 atomic layers. The lowest 2 are held at the bulk's places. Its cell has 52 Ta and 52 C, and one adsorbate on one side, which is 0.78 per nm².", "search": "The learned potential PET-MAD with D3 and another learned potential proposed poses from 240 starts and 48 further moves. DFT took a few steps in 10 trials, and went on to relax 3. The search was for the whole molecule, and didn't look for its reactions, whose products may lie much lower. Starts were put in contact, so a barrier may lie between the gas and a structure here.", "known_errors": "Against 5 measured energies of small molecules on RuO₂, IrO₂ and TiN, r²SCAN+rVV10 failed our check. It missed them by 0.47 eV on average (41% of their mean), mostly binding too strongly. The other methods' errors in the energies were 31% in rev-vdW-DF2, 17% in vdW-DF2 and 36% in RPBE. None of those adsorbates had Si. Against the RPA on its own structures, on Cu, Ru, Mo and TiN, r²SCAN+rVV10 bound molecules more strongly by 0.42 eV on average (44%, in 38 cases), and atoms and radicals by 0.45 eV (12%, in 17). rev-vdW-DF2 did so by 21% and 13%. In 70 random cases, two searches that were at least as thorough as this one differed by over 0.05 eV in five (by up to 1.2 eV, or about 50%), and in a sixth only one of them found a minimum with the molecule whole. So a lower structure is missed in a few per cent or more. In 25 cases, 1.3 to 2 times the area moved the energy by 0.02 eV on average (1%), and 0.19 at most. On ten metallic faces two more held layers moved CO's and O's energies by 0.06 eV on average (2%), and by 0.13 at most.", "adsorption_energy_eV": {"r²SCAN+rVV10": -2.21, "rev-vdW-DF2": -1.92, "vdW-DF2": -1.02}, "agreement": "The 3 functionals agree on the sign. They span 1.19 eV, or 54% of r²SCAN+rVV10's value.", "log10_of_the_desorption_rate_per_s": {"about": "Only an estimate, which takes the binding energy for the barrier. Its prefactor of 1e16 per second is assumed, and could be off by two or three powers of ten. Each 0.1 eV of error in the energy is about another, and r²SCAN+rVV10 mostly binds too strongly, so the true rate is probably higher, and may lie outside the range. A reaction may come first.", "150 °C": {"r²SCAN+rVV10": -10, "range_over_the_functionals": [-10, 4]}, "300 °C": {"r²SCAN+rVV10": -3, "range_over_the_functionals": [-3, 7]}}, "in_r²SCAN+rVV10": {"geometry": {"about": "A bond here is a distance within 0.4 Å of the sum of two covalent radii, or 0.3 Å with H.", "binding": "Its Si is bonded to 1 C of the surface; 2 of its H are each bonded to 1 Ta of the surface; its N is bonded to 1 Ta of the surface.", "bonds_to_the_surface": {"adsorbate Si (which had bonds to 3 H and 1 N) to surface C (which had bonds to 5 Ta)": {"ang": [1.83], "bond_index_ICOBI": [0.81]}, "adsorbate H (which had bonds to 1 Si) to surface Ta (which had 5 C among its neighbours)": {"ang": [1.98, 1.98], "bond_index_ICOBI": [0.29, 0.29]}, "adsorbate N (which had bonds to 2 C and 1 Si) to surface Ta (which had 5 C among its neighbours)": {"ang": [2.43], "bond_index_ICOBI": [0.32]}}, "height_of_its_lowest_Si_over_the_outermost_C_and_Ta_ang": 1.85, "its_most_changed_bonds_free_and_adsorbed_ang": {"Si–H": [[1.483, 1.71], [1.483, 1.709], [1.496, 1.493]], "Si–N": [[1.717, 1.81]], "C–N": [[1.45, 1.48], [1.45, 1.48]]}, "angles_free_and_adsorbed_deg": {"at its bonded N": [[112.9, 120.3, 120.3], [106.6, 117.5, 117.5]]}, "largest_move_in_the_slab_but_for_H_ang": {"Ta": 0.14}, "shortest_distance_to_its_periodic_images_ang": 6.77}, "parts_of_the_energy_eV": {"straining_the_slab": 0.52, "straining_the_adsorbate": 2.58, "joining_the_two_in_those_shapes": -5.31}, "rVV10's_term_within_the_whole_eV": -0.56, "bader_charges_e": {"net_on_the_adsorbate's_atoms": 0.14, "at_its_closest_bonds_before_and_after": {"adsorbate Si (which had bonds to 3 H and 1 N)": [2.9, 2.88], "surface C (which had bonds to 5 Ta)": [-1.88, -2.31], "adsorbate H (which had bonds to 1 Si)": [-0.7, -0.65], "adsorbate N (which had bonds to 2 C and 1 Si)": [-1.54, -1.48]}}, "dipole_of_the_free_adsorbate_debye": 1.03, "work_function_clean_and_covered_eV": [3.62, 3.32], "d_band_centre_of_the_clean_site_from_the_fermi_level_eV": {"Ta": 0.38}, "other_relaxed_structures": [{"binding": "Its N is bonded to 1 Ta of the surface; 1 of its H is bonded to 1 Ta of the surface; its Si is bonded to 1 Ta of the surface.", "closest_bonds": ["adsorbate N (which had bonds to 2 C and 1 Si) to surface Ta (which had 5 C among its neighbours), 2.43 Å", "adsorbate H (which had bonds to 1 Si) to surface Ta (which had 5 C among its neighbours), 2.06 Å"], "energy_from_the_same_zero_eV": -1.42}], "structure": {"about": "In Å, from the slab's nearest atom, with z along the outward normal.", "cell_ang": [[11.354, 0.0, 0.0], [0.0, 11.354, 0.0], [0.0, 0.0, 28.0]], "adsorbate": ["Si -0.14 -0.03 1.82", "H -0.44 1.66 1.84", "H 0.23 -1.70 1.84", "H 0.95 0.19 2.81", "C -2.11 -1.63 3.05", "N -1.85 -0.37 2.32", "C -2.57 0.70 3.05", "H -3.18 -1.82 3.05", "H -1.77 -1.54 4.09", "H -1.60 -2.46 2.57", "H -3.64 0.47 3.04", "H -2.24 0.74 4.09", "H -2.41 1.66 2.58"], "nearest_atoms_of_the_slab": ["C 0.00 0.00 0.00", "Ta 0.42 -2.27 -0.04", "Ta -0.47 2.26 -0.04", "Ta -2.33 -0.46 -0.06", "C -1.79 -2.63 0.03", "C -2.66 1.75 0.02", "C 1.74 2.61 0.06", "C 2.60 -1.75 0.05", "Ta 2.27 0.45 -0.14", "C 0.85 -4.38 0.09", "C -0.90 4.37 0.08", "C -4.41 -0.88 0.09", "Ta -4.86 1.33 -0.13", "Ta -3.97 -3.09 -0.13", "Ta -3.10 3.93 -0.13", "Ta -1.35 -4.83 -0.13"]}}, "as_the_other_functionals_relaxed_it": {"rev-vdW-DF2": {"lattice_longer_by_percent": 0.2, "bond_from_its_Si_to_C_ang": 1.84}, "vdW-DF2": {"lattice_longer_by_percent": 2.3, "bond_from_its_Si_to_C_ang": 1.84}}, "orbital_levels_from_the_vacuum_eV": {"about": "An empty level within 1.2 eV of the vacuum is left out.", "r²SCAN+rVV10": {"free_adsorbate": {"highest_filled": -5.36}}}, "runs_below": "They are those on the slab with its adsorbate, and any that ran out of memory. The references' had like inputs, and are left out with their warnings. The first steps were stopped after six on purpose, which the DFT code can call a failure.", "run_times": ["run in the DFT code that needed more memory, 11 runs: 198 to 946 s each on 8 vCPUs (AMD EPYC, Intel Xeon).", "relaxations with a learned potential, and not DFT (117 atoms): 20 s on one shared H100.", "search for poses with the learned potential PET-MAD-S 1.6.0 and D3 (117 atoms): 960 s on 16 vCPUs (AMD EPYC).", "r²SCAN+rVV10 first steps from several poses in the DFT code, 3 runs (117 atoms): 2,038 to 3,904 s each on 16 vCPUs (AMD EPYC, Intel Xeon).", "r²SCAN+rVV10 relaxation, 2 runs (117 atoms): 161 to 897 s each on 16 vCPUs (AMD EPYC, Intel Xeon).", "run in the DFT code that needed more memory, 2 runs: 905 to 1,118 s each on 16 vCPUs (AMD EPYC, Intel Xeon).", "r²SCAN+rVV10 single point (117 atoms): 643 s on 32 vCPUs (AMD EPYC).", "r²SCAN+rVV10 single point (117 atoms): 626 s on 16 vCPUs (AMD EPYC).", "rev-vdW-DF2 relaxation (117 atoms): 295 s on 16 vCPUs (AMD EPYC).", "rev-vdW-DF2 single point (117 atoms): 384 s on 16 vCPUs (Intel Xeon).", "vdW-DF2 relaxation (117 atoms): 474 s on 16 vCPUs (AMD EPYC).", "vdW-DF2 single point (117 atoms): 289 s on 16 vCPUs (AMD EPYC)."]}